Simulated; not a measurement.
{"formula": "RbTlFeCl5", "space_group": "C2/c", "property": "magnetic ground state among collinear orders", "method": {"name": "r²SCAN+U+rVV10 (U = 2.5 eV on Fe)", "program": "dft", "known_error": "On oxides and halides with a U in our tests, it told rightly whether a magnet has a net moment or is an antiferromagnet in 158 of 184, missed measured ordered moments by 0.3 μB on average, and gave an order to 10 of 11 that really have none. Its competing phases and elements may have used any of our builds. Put on one zero, their energies agreed within 0.13 meV per atom in nine of ten, but about one magnetic run in fifty ended in another state."}, "notes": ["The moments are spins alone, and a site's is that within a sphere whose radius is about 0.4 of its atom's shortest bond.", "A label such as Cl2 counts that element's sites, in the structure's order.", "The values with spin–orbit coupling rest on a further run, with no atom moved and the spins started along c. All the others leave it out.", "In our tests on five chlorides and bromides, the gap in r²SCAN with a U was up to 1.5 eV too narrow."], "caution": "Some of these results are doubtful; see the notes after them.", "values": {"magnetic_order": "antiferromagnetic", "kind_of_order_is_decided_in_this_method": true, "net_moment_μB_per_formula_unit": 0.0, "site_moments_μB": {"Fe": [3.88, -3.88], "Cl2": [0.13, -0.13], "Cl3": [0.15, -0.15]}, "with_spin_orbit": {"sizes_of_spin_moments_μB": {"Fe": 3.88, "Cl": {"from": 0.0, "to": 0.15}}}, "without_it_on_the_same_k_points": {"sizes_of_spin_moments_μB": {"Fe": 3.88, "Cl": {"from": 0.0, "to": 0.15}}}, "list_of_orders": [{"order": "the ground state's order (spins opposed in all of the Fe–Fe pairs at 4.74 Å and all at 6.36 Å)", "energy_meV_per_magnetic_atom": -0.9}, {"order": "spins opposed in all of the Fe–Fe pairs at 4.74 Å and half at 6.36 Å", "energy_meV_per_magnetic_atom": -0.7}, {"order": "spins opposed in all of the Fe–Fe pairs at 4.74 Å and none at 6.36 Å", "energy_meV_per_magnetic_atom": -0.7}, {"order": "spins opposed in half of the Fe–Fe pairs at 4.74 Å and half at 6.36 Å", "energy_meV_per_magnetic_atom": -0.7}, {"order": "parallel spins", "energy_meV_per_magnetic_atom": 0}]}, "structure": {"cell": {"a": 10.399, "b": 14.62, "c": 9.249, "beta": 136.04}, "sites": [["Rb", "4a", 0, 0, 0], ["Tl", "4e", 0, 0.3377, 0.25], ["Fe", "4e", 0, 0.6493, 0.25], ["Cl", "4e", 0, 0.1472, 0.25], ["Cl", "8f", 0.1943, 0.4473, 1.0153], ["Cl", "8f", 0.1427, 0.2695, 0.7008]], "relaxed_in": "r²SCAN+U+rVV10 (U = 2.5 eV on Fe)", "starting_structure": "a calculated one from the Alexandria database"}, "ground_state": {"method": "r²SCAN+U+rVV10", "program": "dft", "energy_above_hull_meV_per_atom": 74}, "notes_on_the_results": {"notes": ["By their coarse meshes of k-points, the list's energies can be several meV off.", "The lowest orders that were compared lie within 1 meV per magnetic atom of each other, so in this method the crystal would order only below about 10 K, if at all, unless other pairs of spins couple more strongly.", "The crystal's relaxation moved far from the starting structure.", "Spins are opposed in all of the Fe–Fe pairs at 4.74 Å and in all at 6.36 Å. The spins form alternating (001) layers, 3.2 Å apart.", "This is the lowest state found from 15 collinear starts. The list's distances and energies, per Fe, are from rougher runs with fewer k-points, on the structure relaxed from parallel spins. With the full k-points, and relaxed only where that promised a gain, this state lies 0.9 meV per Fe below parallel spins. Relaxing this order promised next to no gain, so its structure is the one to which the parallel start relaxed. The list leaves out further states, from −0.6 up."]}}